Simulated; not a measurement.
{"formula": "ScZrRuAg", "space_group": "P4mm", "property": "relaxed structure and formation energy", "method": {"name": "r²SCAN", "program": "dft", "known_error": "On alloys and other crystals with few anions or none in our tests, it missed measured formation enthalpies by 0.05 eV per atom and volumes by 1.5% on average. Its competing phases and elements may have used any of our builds. Put on one zero, their energies agreed within 0.13 meV per atom in nine of ten, but about one magnetic run in fifty ended in another state."}, "notes": ["A learned potential took the relaxation's first steps, and DFT finished it. No distortion of lower symmetry was looked for, except any that an order of spins or orbitals brings, so the crystal may be unstable against one.", "The hull is built from a list of measured and predicted phases of these elements, in the same method. Most of those were relaxed by a learned potential and then loosely by DFT, which in a few left the potential's cell as it was.", "In our tests the cohesive energies of 22 transition metals missed by 0.4 eV per atom on average, and a compound carries its elements' errors in proportion.", "The states at the Fermi level are averaged over about 0.1 eV.", "Our list of phases has no other structure of this formula, so none was compared."], "structure": {"cell": {"a": 3.235, "c": 7.083}, "sites": [["Sc", "1a", 0, 0, 0], ["Zr", "1a", 0, 0, 0.4519], ["Ru", "1b", 0.5, 0.5, 0.2319], ["Ag", "1b", 0.5, 0.5, 0.7355]], "relaxed_in": "r²SCAN", "before_relaxation": {"source": "a calculated one from the Alexandria database", "space_group": "P4mm", "cell": {"a": 3.192, "c": 7.421}, "sites": [["Sc", "1a", 0, 0, 0], ["Zr", "1a", 0, 0, 0.4402], ["Ru", "1b", 0.5, 0.5, 0.2196], ["Ag", "1b", 0.5, 0.5, 0.7285]]}}, "values": {"formation_energy_eV_per_atom": -0.425, "energy_above_hull_meV_per_atom": 68, "cohesive_energy_eV_per_atom": 5.15, "band_gap_eV": 0.0, "states_at_fermi_level_per_eV_per_atom": 0.85, "unenhanced_sommerfeld_coefficient_mJ_per_K2_per_mol_of_atoms": 2.0, "density_g_per_cm3": 7.73, "volume_Å3_per_atom": 18.54, "magnetic_order": "none", "dimensions_of_bonding": 3, "is_polar": true, "nearest_neighbours_Å": {"Zr–Ru": 2.77, "Sc–Ru": 2.82, "Sc–Ag": 2.96}, "neighbours": {"Sc": "4 Ru at 2.82 Å, 4 Ag at 2.96 Å, 1 Zr at 3.20 Å and 4 Sc at 3.24 Å", "Zr": "4 Ru at 2.77 Å, 4 Ag at 3.04 Å, 1 Sc at 3.20 Å and 4 Zr at 3.24 Å", "Ru": "4 Zr at 2.77 Å, 4 Sc at 2.82 Å and 4 Ru at 3.24 Å", "Ag": "4 Sc at 2.96 Å, 4 Zr at 3.04 Å and 4 Ag at 3.24 Å"}, "shortest_distances_of_other_pairs_Å": {"Ru–Ag": 3.52}, "lowest_mixture_of_other_formulas": [{"formula": "ScAg", "space_group": "Pm-3m", "share_of_atoms": 0.5, "formation_energy_eV_per_atom": -0.266, "structure_is_from": "the Materials Project"}, {"formula": "ZrRu", "space_group": "Pm-3m", "share_of_atoms": 0.5, "formation_energy_eV_per_atom": -0.72, "structure_is_from": "the Materials Project"}], "energy_above_that_mixture_meV_per_atom": 68}, "notes_on_the_results": {"notes": ["The formation energy is relative to hcp Sc (ferromagnetic in r²SCAN, unlike the real metal; the moments lower that metal by about 40 meV per Sc atom), ω-Zr (lower in r²SCAN than its usual form), hcp Ru and fcc Ag.", "No lower state came from starting with parallel or opposed spins."]}, "run_times": {"relaxation_and_ground_state": ["The learned potential PET-MAD, first guess at the structure, which DFT may not use (4 atoms): 10 s on 4 vCPUs (AMD EPYC).", "r²SCAN single point, 16 runs: from 7 s (4 atoms, 432 k-points, light settings) to 29 s (8 atoms, 216 k-points, spin-polarised, light settings) on 4 vCPUs (AMD EPYC), summing to 3.7 min.", "r²SCAN relaxation (4 atoms, 486 k-points, 6 steps): 15 s on 4 vCPUs (AMD EPYC).", "r²SCAN relaxation (4 atoms, 2,890 k-points, 5 steps): 13 s on 16 vCPUs (AMD EPYC).", "r²SCAN single point with band energies (4 atoms, 576 k-points, bands at 270 k-points): 18 s on 4 vCPUs (AMD EPYC).", "Together these used 21 vCPU-minutes."]}}